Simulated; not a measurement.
{"formula": "In(SeO3)(OH)", "space_group": "P-1", "property": "point defect", "of": {"defect": "interstitial O"}, "method": {"name": "HSE06 supercell at one k-point, with the atoms held where r²SCAN left them after a search in PBEsol, and corrected for its size", "program": "VASP 6.6.1, with our DFT code for the band gap and the permittivities, and pydefect 0.10.1 for the correction"}, "notes": ["Charges from 0 to −2 were calculated, in a supercell of 84 atoms whose images lie 10.4 Å apart. There, at one mean-value k-point, away from Γ, VASP relaxed nine defect structures with PBEsol, and then, with r²SCAN, the best at each charge that the defect held. A relaxation stops, often at its first step in the second functional, once it is predicted to gain under 4 meV more in the first or 8 meV in the second, and that gain is counted. One that runs out of steps may have up to 50 meV left. The size correction (after Kumagai and Oba) uses a static permittivity of 6.8 to 9.3 by axis.", "Only its likeliest places were calculated, so a lower one may have been missed. Only the nearest neighbours are listed, so longer bonds may be left out.", "The remaining notes are on the crystal's structure and ground state.", "The gap in r²SCAN is typically 20 to 30% too narrow, by our tests."], "caution": "Some of these results are doubtful; see the notes after them.", "structure": {"cell": {"a": 5.686, "b": 8.051, "c": 8.171, "alpha": 87.96, "beta": 79.69, "gamma": 83.1}, "sites": [["In", "2i", 0.1075, 0.0211, 0.1857], ["In", "2i", 0.308, 0.6853, 0.4862], ["H", "2i", 0.1564, 0.2393, 0.3918], ["H", "2i", 0.4873, 0.0792, 0.6972], ["Se", "2i", 0.102, 0.3596, 0.765], ["Se", "2i", 0.4285, 0.7297, 0.8817], ["O", "2i", 0.0082, 0.2146, 0.3598], ["O", "2i", 0.1432, 0.1565, 0.7074], ["O", "2i", 0.151, 0.5647, 0.3056], ["O", "2i", 0.1677, 0.8656, 0.959], ["O", "2i", 0.3269, 0.4367, 0.615], ["O", "2i", 0.3549, 0.8826, 0.3148], ["O", "2i", 0.36, 0.1806, 0.0469], ["O", "2i", 0.4737, 0.7852, 0.678]], "relaxed_in": "r²SCAN", "starting_structure": "a calculated one from the Materials Project"}, "values": {"host_band_gap_eV": 5.17, "stable_charges": [0, -2], "further_charges_may_be_stable": true, "transition_levels": [{"charges": "0/-2", "above_valence_band_eV": 3.64, "below_conduction_band_eV": 1.52}]}, "ground_state": {"method": "r²SCAN", "program": "our DFT code", "energy_above_hull_meV_per_atom": 0, "magnetic_order": "none"}, "notes_on_the_results": {"notes": ["VASP then ran HSE06 on four of the defect's structures and on the perfect cell, with the atoms held. Those are the states that were stable in r²SCAN or might become so, and the hybrid hasn't tested any other charge. The valence-band top is the perfect cell's highest level, moved by r²SCAN's step from its k-point to the true top, and the gap of 5.2 eV is HSE06's by our DFT code.", "As the Fermi level rises through the gap, the defect's charge goes from 0 to −2. (0/−2) lies 3.64 eV above the valence-band top and 1.52 eV below the conduction-band bottom. It takes more than one electron at once (negative U), and there the charge −1 lies 0.63 eV higher. No positive state was found to be stable in the gap.", "Counting from the valence-band top, the study from r²SCAN's energies, in the same gap, has (0/−2) at 3.47 eV.", "At a charge of −2, it has 1 Se at 1.68 Å, and one H atom has moved 0.8 Å away from it. At a charge of 0, it has 1 Se at 1.61 Å.", "At a charge of −2, HSE06 leaves a force of 0.9 eV/Å, net of any in the perfect cell, on an atom, so that state might gain up to some tenths of an eV by relaxing.", "No run was made at a positive charge, since the search stops where PBEsol shows no level of the defect's own for more holes, so such a state isn't ruled out.", "HSE06 often makes so wide a gap too narrow, by a few tenths of an eV or, in the widest, by over 2 eV, so levels may lie further from one edge or both than is given, and one just inside the true gap may be missed.", "The remaining notes are on the crystal's structure and ground state.", "Learned potentials relaxed some other structures of this formula and put them higher, and DFT didn't calculate them, so one may still be lower."], "on_the_method": {"known_error": "This sort of defect wasn't checked systematically, but donors' levels deeper than 0.1 eV were 0.3 eV from measured ones on average, and anion vacancies' 0.5 eV."}}, "run_times": {"this_property": ["Our DFT code, r²SCAN single point (28 atoms, 32 k-points): 9 s on 16 vCPUs (AMD EPYC).", "Our DFT code, HSE06 single point (28 atoms, 18 k-points): 1.7 min on 16 vCPUs (AMD EPYC).", "Our DFT code, r²SCAN single point with band energies (28 atoms, 60 k-points, bands at 4 k-points): 10 s on 16 vCPUs (AMD EPYC).", "Our DFT code, r²SCAN DFPT Γ-point phonons, permittivity and Born charges with their ground state (28 atoms, 32 k-points, further k-points of its own for the field's response): 90 s on 16 vCPUs (AMD EPYC).", "pydefect, finite-size charge corrections, 14 runs: 1 to 5 s each on 4 vCPUs, summing to 39 s.", "Its runs, timed or not, include those on the perfect crystal, and the semilocal search for the defect's structures."]}}